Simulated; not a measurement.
{"formula": "Nb5Ge2As", "space_group": "I4/mcm", "property": "Bader charges", "method": {"name": "r²SCAN, with Bader's analysis of the density", "program": "our DFT code", "known_error": "In our tests on over 100 crystals, our DFT code's and VASP's mean charges of an element differed by 0.01 e in the median, and by about 0.3 e at most, in perchlorates, where our DFT code's match a calculation with all the electrons."}, "notes": ["A Bader charge is not an oxidation state: in a salt it's usually smaller, and in an alloy it also counts how the atoms share the space.", "Our own script averages the atoms' charges, and gives any maximum of the density on a bond between two like atoms of a non-metal or metalloid to those atoms.", "Electrons between the atoms, as in an electride, count as an atom's unless the density has a maximum there."], "structure": {"cell": {"a": 6.671, "c": 12.024}, "sites": [["Nb", "4c", 0, 0, 0], ["Nb", "16l", 0.162, 0.662, 0.1521], ["Ge", "8h", 0.3649, 0.8649, 0], ["As", "4a", 0, 0, 0.25]], "relaxed_in": "r²SCAN", "starting_structure": "a calculated one from the Alexandria database"}, "values": {"mean_charges_e": {"Nb": 0.75, "Ge": -1.15, "As": -1.43}, "mean_basin_volumes_Å3": {"Nb": 15.7, "Ge": 17.3, "As": 20.4}}, "ground_state": {"method": "r²SCAN", "program": "our DFT code", "energy_above_hull_meV_per_atom": 36, "magnetic_order": "none"}, "run_times": {"this_property": ["Our DFT code, r²SCAN single point with Bader charges (16 atoms, 392 k-points): 74 s on 4 vCPUs (Intel Xeon)."]}}